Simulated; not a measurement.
{"formula": "Ag3PuI2Cl6", "space_group": "C2/m", "property": "Bader charges", "method": {"name": "r²SCAN+U (U = 1 eV on Pu), with Bader's analysis of the density", "program": "our DFT code", "known_error": "In our tests on over 100 crystals, our DFT code's and VASP's mean charges of an element differed by 0.01 e in the median, and by about 0.3 e at most, in perchlorates, where our DFT code's match a calculation with all the electrons."}, "notes": ["A Bader charge is not an oxidation state: in a salt it's usually smaller, and in an alloy it also counts how the atoms share the space.", "Our own script averages the atoms' charges, and gives any maximum of the density on a bond between two like atoms of a non-metal or metalloid to those atoms.", "Electrons between the atoms, as in an electride, count as an atom's unless the density has a maximum there.", "The values leave out spin–orbit coupling.", "The remaining notes are on the crystal's structure and ground state.", "r²SCAN+U can choose the wrong magnetic order, or give one to a crystal that really has none."], "caution": "The crystal's structure or ground state is in some doubt; see the notes after the results.", "values": {"mean_charges_e": {"Ag": 0.59, "Pu": 2.28, "I": -0.21, "Cl": -0.6}, "mean_basin_volumes_Å3": {"Ag": 20.0, "Pu": 18.2, "I": 42.3, "Cl": 30.4}}, "structure": {"cell": {"a": 14.095, "b": 7.831, "c": 6.282, "beta": 92.29}, "sites": [["Ag", "2a", 0, 0, 0], ["Ag", "4f", 0.25, 0.25, 0.5], ["Pu", "2d", 0, 0.5, 0.5], ["I", "4i", 0.1782, 0, 0.2216], ["Cl", "4i", 0.3474, 0, 0.7314], ["Cl", "8j", 0.0747, 0.2618, 0.7466]], "relaxed_in": "r²SCAN+U (U = 1 eV on Pu)", "starting_structure": "a calculated one from the Alexandria database"}, "ground_state": {"method": "r²SCAN+U", "program": "our DFT code", "energy_above_hull_meV_per_atom": 66, "magnetic_order": "ferromagnetic", "kind_of_order_is_decided_in_this_method": false}, "notes_on_the_results": {"notes": ["The remaining notes are on the crystal's structure and ground state.", "The ground state's moments on plutonium are the spins alone, without the orbital moments that spin–orbit coupling brings. The real moments on plutonium, and their order, may be quite different, or they may vanish.", "The magnetic order is undecided, since the lowest states are too close to rank with confidence.", "The crystal comes out as a metal with its U, which suits insulators: a U favours moments, and an order of charges or orbitals that would open a gap can be missed.", "Spin–orbit coupling takes the ground state's density of states at the Fermi level from 0.50 to 0.64 per eV per atom."]}, "run_times": {"this_property": ["Our DFT code, r²SCAN+U single point with Bader charges (12 atoms, 384 k-points, spin-polarised): 2.0 min on 16 vCPUs (Intel Xeon)."]}}